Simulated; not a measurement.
{"conductor": "RuAl (CsCl type)", "boundary": "Σ3 (55-1)/(117)[1-10] asymmetric tilt boundary", "disorientation_deg": 60.0, "series": ["The resistance of grain boundaries in RuAl (CsCl type): the misorientation of the (111) twin, on other planes through [1-10]", "The resistance of the Σ3 (55-1)/(117)[1-10] asymmetric tilt boundary in cubic conductors"], "method": "Landauer transmission at zero bias between two semi-infinite perfect crystals, from plane-wave PAW DFT in our DFT code, in r²SCAN, PBEsol and LAK (the meta-GGA of Lebeda, Aschebrock and Kümmel), all on one structure. The junction's potential comes from a slab of 231 atoms, with about 15 Å or more of each crystal, k-points that span 57 Å or more, Fermi–Dirac occupations at 300 K and no search for lower electronic states. Each crystal's potential comes from a bulk run of its own. The plane waves fade out smoothly around 450 eV in r²SCAN, 360 eV in PBEsol and 570 eV in LAK. The conductance per area, G, is averaged over the electrons' energies at 300 K, with the atoms at rest, and is summed over 235 inequivalent k-points in r²SCAN, which the program refined. With G₁ and G₂ the perfect crystals' ballistic conductances, the specific resistance is 1/G − (1/G₁ + 1/G₂)/2, a formula that takes the arriving electrons' directions to be randomised. 1 fΩ m² is 10⁻¹⁵ Ω m². In r²SCAN, PBEsol and LAK we left out the program's second self-consistent run, at 300 K and on refined k-points.", "structure_found_by": "The clean boundary is flat, ordered and at 0 K. 3,466 trials on interatomic potentials, ranked by the learned potential PET-MAD, proposed its forms, at the crystal's own composition. r²SCAN relaxed the best in a periodic bicrystal, whose boundaries are about 12 Å apart, and this is the lowest that ended soundly, or the simplest that ties with it. It was then set between two perfect crystals at r²SCAN's lattice, which were held at the offset of that bicrystal's grains, and r²SCAN relaxed the 18 Å between them again, in a slab with about 7 Å or more of each.", "tests": "On 15 ordered grain boundaries in 11 conductors, 25 Å of each crystal in the slab changed the resistance by at most 0.5%. Relaxing a region about 10 Å thicker around each of those boundaries changed its resistance by at most 2%. As a second code, SIESTA with TBtrans repeated 200 of our smaller ordered boundaries in PBEsol, on the same structures and by the same formula. Of those, 95 had a guest, and 183 were drawn at random. It gave no result on 2 more. Our DFT code's whole resistance differed from SIESTA's by a median 1.3%, and by at most 20%.", "lab_check": "We found no usable measurement of the resistance of a boundary or fault in such a compound. On elemental metals' clean boundaries this method missed its lab check, as in earlier studies, since real polycrystals resisted up to several times as much.", "results": {"r²SCAN": {"specific_resistance_fOhm_m2": 1.53, "conductance_per_fOhm_m2": 0.4385, "perfect_crystal's_ballistic_conductance_per_fOhm_m2": {"lower grain": 1.37, "upper grain": 1.28}, "percent_of_channels_reflected": {"lower grain": 68.1, "upper grain": 65.8}, "percent_that_must_reflect_for_want_of_a_channel_at_the_same_wavevector_of_this_cell": {"lower grain": 12.0, "upper grain": 6.0}, "program's_estimate_of_the_k_sum's_error_in_the_conductance_percent": 1.0}, "PBEsol": {"specific_resistance_fOhm_m2": 1.45, "conductance_per_fOhm_m2": 0.4551, "perfect_crystal's_ballistic_conductance_per_fOhm_m2": {"lower grain": 1.37, "upper grain": 1.29}, "percent_of_channels_reflected": {"lower grain": 66.8, "upper grain": 64.7}, "percent_that_must_reflect_for_want_of_a_channel_at_the_same_wavevector_of_this_cell": {"lower grain": 13.0, "upper grain": 7.0}, "program's_estimate_of_the_k_sum's_error_in_the_conductance_percent": 0.9}, "LAK": {"specific_resistance_fOhm_m2": 1.61, "conductance_per_fOhm_m2": 0.4221, "perfect_crystal's_ballistic_conductance_per_fOhm_m2": {"lower grain": 1.37, "upper grain": 1.27}, "percent_of_channels_reflected": {"lower grain": 69.2, "upper grain": 66.9}, "percent_that_must_reflect_for_want_of_a_channel_at_the_same_wavevector_of_this_cell": {"lower grain": 12.0, "upper grain": 6.0}, "program's_estimate_of_the_k_sum's_error_in_the_conductance_percent": 1.0}}, "range_across_methods_as_percent_of_their_mean": 10.9, "resistivity_that_one_such_boundary_across_a_line_every_10_nm_would_add_uOhm_cm": {"r²SCAN": 15.3, "PBEsol": 14.5, "LAK": 16.1}, "copper_calculated_likewise": {"boundary": "Σ5 (210)[001] symmetric tilt boundary", "specific_resistance_fOhm_m2": {"r²SCAN": 0.142, "PBEsol": 0.14, "LAK": 0.146}, "this_boundary's_over_that": {"r²SCAN": 11, "PBEsol": 10, "LAK": 11}}, "the_boundary": {"about": "In r²SCAN, for the clean boundary in the periodic bicrystal. A bond joins unlike atoms within 3.23 Å. An atom is disturbed if its neighbours lie, as a root mean square, over a tenth of the shortest bond from their places in either grain.", "lattice_constants_A": [2.983, 2.983, 2.983], "energy_J_m2": 1.428, "excess_volume_A3_per_A2": 0.33, "repeat's_area_A2": 63.5, "the_boundary's_plane_is": "no mirror or glide plane", "disturbed_atoms_per_nm2": 37.8, "net_bonds_missing_per_nm2": 15.7, "shortest_distances_A": {"bicrystal": {"Al–Al": 2.49, "Al–Ru": 2.42, "Ru–Ru": 2.32}, "bulk": {"Al–Al": 2.98, "Al–Ru": 2.58, "Ru–Ru": 2.98}}}, "its_electrons": {"method": "r²SCAN", "percent_reflected_at_0.15_eV_below_the_Fermi_level_at_it_and_0.15_eV_above": [64, 67, 68]}, "structure": {"repeat_in_the_plane_A": [[4.2186, 0.0, 0.0], [-2.1093, 15.0636, 0.0]], "lower_crystal": {"fills_the_heights_below_A": 3.089, "vectors_A": [[4.2186, 0.0, 0.0], [2.1093, 15.0636, 0.0], [0.0, 2.9536, 0.4177]], "atoms_A": [["Ru", 3.164, 9.304, 4.238], ["Al", 3.164, 7.532, 6.118]]}, "atoms_between_A": [["Al", 1.055, 1.917, 3.192], ["Ru", 3.164, 3.397, 3.404], ["Al", 1.055, 4.874, 3.61], ["Ru", 3.164, 6.35, 3.822], ["Al", 1.055, 7.834, 4.032], ["Ru", -1.055, 9.302, 4.243], ["Al", 1.055, 10.778, 4.449], ["Ru", -1.055, 12.257, 4.653], ["Al", 1.055, 13.742, 4.865], ["Ru", 1.055, 0.148, 5.069], ["Al", 3.164, 1.623, 5.29], ["Ru", 1.055, 3.099, 5.483], ["Al", 3.164, 4.573, 5.714], ["Ru", 1.055, 6.052, 5.901], ["Al", -1.055, 7.534, 6.133], ["Ru", 1.055, 9.008, 6.332], ["Al", -1.055, 10.48, 6.547], ["Ru", 1.055, 11.975, 6.73], ["Al", -1.055, 13.442, 6.951], ["Ru", 1.055, 14.917, 7.168], ["Al", 1.055, 1.341, 7.366], ["Ru", 3.164, 2.793, 7.587], ["Al", 1.055, 4.264, 7.772], ["Ru", 3.164, 5.763, 8.014], ["Al", 1.055, 7.22, 8.176], ["Ru", -1.055, 8.696, 8.463], ["Al", 1.055, 10.252, 8.579], ["Ru", -1.055, 11.673, 8.83], ["Al", 1.055, 13.13, 9.038], ["Ru", -1.055, 14.652, 9.242], ["Al", 3.164, 0.991, 9.479], ["Ru", 1.055, 2.492, 9.71], ["Al", 3.164, 4.024, 9.821], ["Ru", 1.055, 5.464, 10.102], ["Al", 3.164, 6.906, 10.344], ["Ru", 1.055, 8.488, 10.509], ["Al", -1.055, 9.93, 10.633], ["Al", -1.055, 12.953, 10.97], ["Ru", 1.055, 11.317, 11.142], ["Ru", 1.055, 14.223, 11.442], ["Al", 1.055, 0.687, 11.583], ["Ru", 3.164, 2.279, 11.764], ["Al", 1.055, 3.692, 11.906], ["Ru", 1.055, 6.94, 12.238], ["Ru", 3.164, 5.14, 12.332], ["Al", -1.055, 11.415, 12.926], ["Al", 1.055, 9.508, 13.085], ["Ru", 3.164, 0.695, 13.474], ["Ru", -1.055, 14.008, 13.539], ["Al", 3.164, 7.403, 13.622], ["Ru", 1.055, 11.86, 14.09], ["Al", 1.055, 5.235, 14.131], ["Al", 3.164, 3.284, 14.304], ["Ru", -1.055, 9.715, 14.656], ["Al", 1.055, 1.166, 14.848], ["Ru", 1.055, 7.697, 14.95], ["Al", 1.055, 14.042, 15.308], ["Ru", 3.164, 5.56, 15.419], ["Al", -1.055, 12.126, 15.603], ["Ru", 1.055, 3.492, 15.876], ["Al", 1.055, 10.07, 16.033], ["Ru", 3.164, 1.457, 16.18], ["Al", -1.055, 7.913, 16.487], ["Ru", -1.055, 14.436, 16.677], ["Al", 1.055, 5.904, 16.89], ["Ru", 1.055, 12.359, 17.127], ["Al", 3.164, 3.81, 17.318], ["Ru", -1.055, 10.32, 17.522], ["Al", 1.055, 1.719, 17.728], ["Ru", 1.055, 8.258, 17.928], ["Al", 1.055, 14.749, 18.132], ["Ru", 3.164, 6.171, 18.357], ["Al", -1.055, 12.673, 18.569], ["Ru", 1.055, 4.107, 18.775], ["Al", 1.055, 10.597, 18.994], ["Ru", 3.164, 2.037, 19.186], ["Al", -1.055, 8.539, 19.392], ["Ru", -1.055, 15.031, 19.601], ["Al", 1.055, 6.476, 19.807], ["Ru", 1.055, 12.972, 20.027], ["Al", 3.164, 4.401, 20.232], ["Ru", -1.055, 10.899, 20.443], ["Al", 1.055, 2.334, 20.647], ["Ru", 1.055, 8.83, 20.863], ["Al", 3.164, 0.268, 21.067], ["Ru", 3.164, 6.769, 21.28], ["Al", -1.055, 13.261, 21.491]], "upper_crystal": {"fills_the_heights_above_A": 21.589, "vectors_A": [[-4.2186, 0.0, 0.0], [-2.1093, -15.0636, 0.0], [-2.1093, -2.0675, 0.4177]], "atoms_A": [["Ru", 5.273, -0.617, 16.681], ["Al", 5.273, -2.39, 18.56]]}}, "run_times": ["r²SCAN relaxation between two leads, in our DFT code (155 atoms): 264 s on 32 vCPUs (Intel Xeon).", "r²SCAN transmission in our DFT code (231 atoms): 1,911 s on 32 vCPUs (AMD EPYC).", "PBEsol transmission in our DFT code (231 atoms): 3,652 s on 32 vCPUs (AMD EPYC).", "LAK transmission in our DFT code, in which at least one calculation stopped for want of memory (231 atoms): 940 s on 32 vCPUs (AMD EPYC 9755).", "LAK transmission in our DFT code (231 atoms): 219 s on one H100."]}